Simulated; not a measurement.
{"formula": "V5PdPt4", "space_group": "P4/mmm", "property": "magnetic ground state among collinear orders", "method": {"name": "r²SCAN", "program": "dft", "known_error": "On metals of V to Ni other than oxides and halides in our tests, it told rightly whether a magnet has a net moment or is an antiferromagnet in 82 of 96, made strong magnets' net moments 14% too large on average, and gave moments to 13 of 22 that have no magnetic order. Its competing phases and elements may have used any of our builds. Put on one zero, their energies agreed within 0.13 meV per atom in nine of ten, but about one magnetic run in fifty ended in another state."}, "notes": ["The moments are spins alone, and a site's is that within a sphere whose radius is about 0.4 of its atom's shortest bond.", "A label such as V1 counts that element's sites, in the structure's order.", "The values with spin–orbit coupling rest on a further run, with no atom moved and the spins started along c. All the others leave it out.", "Plain r²SCAN's moments in the antiferromagnetic metals that we tested were about right where the measured ones are large, but 1 to 2 μB too high where those are about 2 μB or less. Plain r²SCAN also gives moments, small or large, to many metals that have no magnetic order."], "caution": "Some of these results are doubtful; see the notes after them.", "structure": {"cell": {"a": 2.706, "c": 19.398}, "sites": [["V", "1a", 0, 0, 0], ["V", "2g", 0, 0, 0.1998], ["V", "2g", 0, 0, 0.3996], ["Pd", "1d", 0.5, 0.5, 0.5], ["Pt", "2h", 0.5, 0.5, 0.0999], ["Pt", "2h", 0.5, 0.5, 0.2999]], "relaxed_in": "r²SCAN", "starting_structure": "a calculated one from the Alexandria database"}, "values": {"magnetic_order": "antiferromagnetic", "kind_of_order_is_decided_in_this_method": true, "net_moment_μB_per_formula_unit": 0.0, "site_moments_μB": {"V1": [1.08, -1.08], "V2": [1.11, -1.11], "V3": [1.22, -1.22]}, "with_spin_orbit": {"sizes_of_spin_moments_μB": {"V": {"from": 1.05, "to": 1.2}}}, "without_it_on_the_same_k_points": {"sizes_of_spin_moments_μB": {"V": {"from": 1.09, "to": 1.23}}}, "list_of_orders": [{"order": "the ground state's order (spins opposed in all of the V1–V1 pairs at 2.68 Å, none of the V1–V2 pairs at 3.88 Å, none of the V2–V3 pairs at 3.88 Å and none of the V3–V3 pairs at 3.91 Å)", "energy_meV_per_magnetic_atom": -42}, {"order": "spins opposed in all of the V1–V1 pairs at 2.68 Å, none of the V1–V2 pairs at 3.88 Å, none of the V2–V3 pairs at 3.88 Å and all of the V3–V3 pairs at 3.91 Å", "energy_meV_per_magnetic_atom": -37}, {"order": "spins opposed in all of the V1–V1 pairs at 2.68 Å, all of the V1–V2 pairs at 3.88 Å, none of the V2–V3 pairs at 3.88 Å and none of the V3–V3 pairs at 3.91 Å", "energy_meV_per_magnetic_atom": -35}, {"order": "no moments", "energy_meV_per_magnetic_atom": 0}]}, "ground_state": {"method": "r²SCAN", "program": "dft", "energy_above_hull_meV_per_atom": 52}, "notes_on_the_results": {"notes": ["By their coarse meshes of k-points, the list's energies can be several meV off.", "Spins are opposed in all of the V1–V1 pairs at 2.71 Å and in all of the V2–V2 pairs at 2.71 Å. The spins form alternating (110) layers, 1.9 Å apart.", "This is the lowest state found from 31 collinear starts. The list's distances and energies, per V, are from rougher runs with fewer k-points, on the structure relaxed from parallel spins. With the two compared states relaxed and with the full k-points, this state lies 49 meV per V below the state without moments. The list leaves out further states, from −32 up."]}}